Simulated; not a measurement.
{"formula": "Ga2AsP", "space_group": "R3m", "property": "Seebeck coefficient against doping and temperature", "of": {"carriers": "holes"}, "method": {"name": "Boltzmann equation at a constant relaxation time, on HSE06's bands with spin–orbit coupling, as our own script fitted them to its levels and r²SCAN's", "program": "The DFT code and BoltzTraP2 26.3.1"}, "notes": ["BoltzTraP2 interpolated the bands from 401 k-points that symmetry leaves distinct, and misses further points near the edges by about 1 meV.", "Each mass is that of one parabolic band with as many holes and the same conductivity or Seebeck coefficient.", "The values without an axis are for grains of all orientations side by side.", "While one sign of carrier conducts, the coefficient depends on how the relaxation time changes with energy, and not on its length. The second set of values has scattering in proportion to the density of states, which in doped crystals missed measurements by more, nearly always falling short, and sometimes had the wrong sign.", "Doping only moves the Fermi level in the static crystal's bands, which is crude at 10²¹ per cm³. Phonon drag and polarons are left out, and whether the crystal can be so doped or so heated isn't calculated.", "The remaining notes are on the crystal's structure and ground state.", "The gap in r²SCAN is typically 20 to 30% too narrow, by our tests."], "caution": "Some of these results are doubtful; see the notes after them.", "structure": {"cell": {"a": 3.93, "c": 19.261}, "sites": [["Ga", "3a", 0, 0, 0], ["Ga", "3a", 0, 0, 0.4952], ["As", "3a", 0, 0, 0.6224], ["P", "3a", 0, 0, 0.1226]], "relaxed_in": "r²SCAN", "starting_structure": "a calculated one from the Materials Project"}, "values": {"net_doping_per_cm3": [1e+18, 1e+19, 1e+20, 1e+21], "seebeck_coefficient_microvolt_per_K": {"300 K": [383, 210, 100, 40], "600 K": [533, 341, 179, 75], "900 K": [618, 422, 241, 105]}, "seebeck_coefficient_with_scattering_by_density_of_states_microvolt_per_K": {"300 K": [279, 110, 43, 19], "600 K": [412, 224, 90, 36], "900 K": [497, 303, 140, 55]}, "seebeck_coefficient_by_axis_microvolt_per_K": {"a": {"300 K": [377, 205, 97, 38], "600 K": [526, 334, 174, 72], "900 K": [610, 414, 234, 101]}, "c": {"300 K": [426, 247, 113, 45], "600 K": [570, 376, 203, 83], "900 K": [650, 453, 266, 115]}}, "conductivity_over_relaxation_time_1e18_per_ohm_m_s": {"300 K": [0.08, 0.73, 6.1, 53], "600 K": [0.065, 0.63, 5.9, 53], "900 K": [0.059, 0.59, 5.7, 52]}, "conductivity_over_relaxation_time_by_axis_1e18_per_ohm_m_s": {"a": {"300 K": [0.11, 0.94, 7.5, 60], "600 K": [0.081, 0.79, 7.2, 60], "900 K": [0.072, 0.71, 6.8, 59]}, "c": {"300 K": [0.028, 0.29, 3.2, 40], "600 K": [0.032, 0.32, 3.4, 40], "900 K": [0.034, 0.34, 3.5, 39]}}, "undoped_seebeck_coefficient_microvolt_per_K": {"900 K": -320}, "undoped_seebeck_coefficient_with_scattering_by_density_of_states_microvolt_per_K": {"900 K": -360}, "undoped_seebeck_coefficient_by_axis_microvolt_per_K": {"a": {"900 K": -269}, "c": {"900 K": -488}}, "undoped_conductivity_over_relaxation_time_1e18_per_ohm_m_s": {"900 K": 0.0001}, "undoped_conductivity_over_relaxation_time_by_axis_1e18_per_ohm_m_s": {"a": {"900 K": 0.00012}, "c": {"900 K": 6.9e-05}}, "undoped_carriers_of_each_sign_per_cm3": {"900 K": 660000000000000.0}, "fermi_level_below_the_valence_band_top_eV": {"300 K": [-0.04, 0.03, 0.14, 0.4], "600 K": [-0.17, -0.04, 0.11, 0.39], "900 K": [-0.32, -0.14, 0.06, 0.38]}, "conductivity_mass_in_electron_masses": {"300 K": [0.35, 0.39, 0.46, 0.53], "600 K": [0.44, 0.44, 0.48, 0.53], "900 K": [0.48, 0.48, 0.5, 0.54]}, "seebeck_mass_in_electron_masses": {"300 K": [0.42, 0.49, 0.77, 1.3], "600 K": [0.68, 0.71, 0.86, 1.3], "900 K": [0.87, 0.89, 0.97, 1.3]}, "highest_power_factor_over_relaxation_time_1e10_W_per_m_K2_s": {"300 K": 8.4, "600 K": 29, "900 K": 57}, "doping_at_that_power_factor_per_cm3": {"300 K": 1e+21, "600 K": 1e+21, "900 K": 1e+21}, "seebeck_coefficient_at_that_power_factor_microvolt_per_K": {"300 K": 40, "600 K": 76, "900 K": 105}, "with_a_coefficient_of_at_least_100_microvolt_per_K": {"highest_power_factor_over_relaxation_time_1e10_W_per_m_K2_s": {"300 K": 6.1, "600 K": 27}, "doping_at_that_power_factor_per_cm3": {"300 K": 1e+20, "600 K": 5e+20}, "seebeck_coefficient_at_that_power_factor_microvolt_per_K": {"300 K": 102, "600 K": 100}}, "gap_of_these_bands_eV": 1.77}, "ground_state": {"method": "r²SCAN", "program": "dft", "energy_above_hull_meV_per_atom": 10, "magnetic_order": "none"}, "notes_on_the_results": {"notes": ["The bands are r²SCAN's, corrected by a fit to HSE06's own levels at 59 k-points. Near the edges the fit misses a point that is left out of it by about 6 meV, on average.", "The bands have a gap of 1.77 eV, against a gap of 1.38 eV in r²SCAN with spin–orbit coupling.", "Within 0.3 eV of their top, the valence bands have maxima at Γ (one valley) and at Γ (one valley, 0.09 eV lower).", "The undoped values hang on the gap, and the coefficient above all on the assumption that electrons and holes have the same relaxation time. At 900 K they hold only for a perfect crystal, since a real one's defects can outnumber so few carriers. At 900 K the coefficient can be tens of μV/K off, since the sums count no state over 18 kT from the Fermi level. At 300 and 600 K the gap is too wide for the sums to give them.", "The highest power factor is sought among the dopings of 10¹⁷ to 10²¹ per cm³ that give the coefficient the carriers' own sign, and leave the Fermi level within 0.5 eV of the gap. At 900 K it is still rising at one of those limits. At 300 and 600 K its coefficient is under 100 μV/K in size, so the carriers' own conduction of heat would leave a poor thermoelectric.", "The remaining notes are on the crystal's structure and ground state.", "Another structure of this formula, one from Alexandria in space group I-42d, lies 6 meV per atom below the crystal."], "on_the_method": {"known_error": "In our only tests with gaps over 1 eV in r²SCAN, on three oxides and TiCoSb, whose gaps reach 2.2 eV, it fell short of all 14 measured coefficients, typically by a third."}}, "run_times": {"this_property": ["r²SCAN+SOC single point with band energies, 4 runs (4 atoms, 108 k-points): from 6 s (bands at 16 k-points) to 20 s (bands at 58 k-points) on 4 vCPUs (AMD EPYC), summing to 49 s.", "r²SCAN+SOC single point with band energies, 2 runs (4 atoms, 108 k-points): 8 s (bands at 199 k-points) and 11 s (bands at 155 k-points) on 16 vCPUs (AMD EPYC).", "Gaussian-process model of a hybrid's correction to the bands, 3 runs: 2 s each on 4 vCPUs (AMD EPYC), summing to 6 s.", "HSE06+SOC single point with band energies, 2 runs (4 atoms, 108 k-points, light settings): 45 s (bands at 24 k-points) and 68 s (bands at 19 k-points) on 16 vCPUs (AMD EPYC).", "BoltzTraP2, band interpolation and Boltzmann transport (4 atoms, 12 bands, 401 irreducible k-points): 30 s on 4 vCPUs (AMD EPYC).", "BoltzTraP2, band interpolation and search for valleys (4 atoms, 12 bands, 401 irreducible k-points): 33 s on 4 vCPUs (AMD EPYC).", "Together these used 43 vCPU-minutes."]}}